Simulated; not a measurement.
{"formula": "AgSiP", "space_group": "R3m", "property": "band gap under pressure", "method": {"name": "r²SCAN, from cells of slightly less and more volume with the shape and atoms relaxed, at 0 K", "program": "dft", "known_error": "In our tests of r²SCAN on nine mostly stiff crystals without moments, the gap's dE/d ln V was on average 1.0 eV from the measured one and its dE/dP 7 meV per GPa, though a soft crystal's error per GPa can be many times that."}, "caution": "Some of these results are doubtful; see the notes after them.", "structure": {"cell": {"a": 3.481, "c": 17.728}, "sites": [["Ag", "3a", 0, 0, 0], ["Si", "3a", 0, 0, 0.1365], ["P", "3a", 0, 0, 0.8626]], "relaxed_in": "r²SCAN", "starting_structure": "a guess, made by putting other elements into another crystal's structure, and relaxing or resizing it with learned potentials"}, "values": {"gap_slope_with_pressure_meV_per_GPa": -2.2, "gap_slope_with_log_volume_eV": 0.16, "least_direct_gap_slope_with_log_volume_eV": 2.1, "hydrostatic_bulk_modulus_GPa": 70.0}, "ground_state": {"method": "r²SCAN", "program": "dft", "energy_above_hull_meV_per_atom": 57, "band_gap_eV": 1.05, "magnetic_order": "none"}, "notes_on_the_results": {"notes": ["With 2% less and more volume (steps of 0.02 in ln V), and the shape and atoms relaxed, the pressure changes by +1.45 and −1.34 GPa, which is a bulk modulus of 70.0 GPa. Each 1% of volume changes a by 0.41% and c by 0.18%.", "The r²SCAN gap changes by −5 meV when squeezed and by +2 meV when stretched, so dE/d ln V is 0.16 eV and dE/dP is −2.2 meV per GPa. The two sides differ, so that slope is rough.", "The least direct gap changes by −43 meV when squeezed and by +41 meV when stretched, so its dE/d ln V is 2.10 eV and its dE/dP is −30.1 meV per GPa.", "A slope of under 1 eV in the volume is within the method's error, so even its sign is unsure.", "The remaining notes are on the crystal's structure and ground state.", "At its size, the gap in r²SCAN is typically 20 to 40% too narrow, by our tests, and can be under half the real one."]}, "run_times": {"this_property": ["r²SCAN relaxation in a fixed cell, 5 runs (3 atoms, 784 k-points): from 16 s (1 step) to 21 s (3 steps) on 4 vCPUs (Intel Xeon), summing to 96 s.", "r²SCAN single point with band energies, 3 runs (3 atoms, 196 k-points): from 10 s (bands at 61 k-points) to 10 s (bands at 40 k-points) on 4 vCPUs (Intel Xeon), summing to 30 s.", "Together these used 8.4 vCPU-minutes."]}}